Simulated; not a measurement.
{"formula": "CaHBr", "space_group": "P4/nmm", "property": "refractive index and optical absorption", "method": {"name": "r²SCAN+rVV10 by independent particles, moved to HSE06's gap, without excitons, local fields, phonons or spin–orbit coupling", "program": "dft", "known_error": "In our tests on 54 crystals with direct gaps over 1.2 eV, it missed the refractive index measured below the gap by 3% on average, while Abbe numbers were about a quarter too high, and absorption near the edge was often only half the measured."}, "notes": ["Local fields would lower the index and the absorption most for light polarised perpendicular to its layers. In our tests on four layered semiconductors, that index less the one within the layers was 0.2 to 0.6 too high, so a large birefringence may be half the real one, and a small one many times too small or of the wrong sign.", "The onsets rest on HSE06's gap, which is too narrow in such halides, and leave out excitons, which lower a real edge and so take back part of that error. In our tests on five, that gap lay from 1.5 eV under the measured edge of absorption to 0.3 above it.", "The remaining notes are on the crystal's structure and ground state.", "The gap in r²SCAN+rVV10 is typically 20 to 30% too narrow, by our tests."], "structure": {"origin_choice": 2, "cell": {"a": 3.834, "c": 7.869}, "sites": [["Ca", "2c", 0.25, 0.25, 0.1637], ["H", "2a", 0.75, 0.25, 0], ["Br", "2c", 0.25, 0.25, 0.67]], "relaxed_in": "r²SCAN+rVV10", "starting_structure": "a measured one from the Crystallography Open Database"}, "values": {"refractive_index_at_long_wavelengths": 1.92, "electronic_permittivity": 3.67, "refractive_index_at_589_nm": 1.96, "birefringence_at_long_wavelengths": 0.012, "birefringence_at_589_nm": 0.007, "abbe_number": 30, "onset_of_direct_absorption_at_1_per_μm_eV": 5.39, "onset_above_band_gap_eV": 0.2, "onset_of_direct_absorption_at_10_per_μm_eV": 5.83, "direct_absorption_at_589_nm_per_μm": 0, "efficiency_of_an_ideal_solar_cell_0.5_μm_thick_by_direct_absorption_percent": 0.0}, "ground_state": {"method": "r²SCAN+rVV10", "program": "dft", "energy_above_hull_meV_per_atom": 0, "magnetic_order": "none"}, "notes_on_the_results": {"notes": ["Every transition is moved up by 0.76 eV, which makes the least direct gap 5.19 eV, as in HSE06. That is also its band gap.", "The transition across r²SCAN+rVV10's least direct gap, at Z, is forbidden or nearly so: its Kane energy 2|p|²/m is under 0.01 eV. The first transition at that point whose mean Kane energy is 1 eV or more lies 0.19 eV higher.", "Some polarisation reaches 1 per μm at 5.36 eV, and at 5.80 eV all of them do, a spread of 0.44 eV. By axis, it is first reached at 5.80 eV across c and 5.36 eV along c.", "Up to 12 eV, the mean ε₂, smoothed, has peaks of 7.4 at 6.7 eV, 5.6 at 8.4 eV and 3.2 at 11.7 eV."]}, "run_times": {"this_property": ["HSE06 single point with band energies (6 atoms, 75 k-points, bands at 3 k-points): 23 s on 16 vCPUs (AMD EPYC).", "r²SCAN+rVV10 single point with independent-particle optics, 2 runs (6 atoms, 150 k-points): 8 s (1 k-point for the optics, 23 empty bands) and 38 s (34 empty bands) on 4 vCPUs (Intel Xeon).", "Together these used 9.2 vCPU-minutes."]}}